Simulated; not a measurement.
{"material": "amorphous SiO₂/largely crystalline HfO₂ with an oxide layer of 50% Ce and 50% Sr", "family": "dipole layers between amorphous silica and largely crystalline hafnia", "design": {"dopant": "Sr", "codopant": "Ce", "share": 50}, "added_cations_1e14_per_cm2": {"Ce": 3.63, "Sr": 3.63}, "method": "Learned potentials made this structure. NEP89 quenched the two films, and PET-MAD relaxed them, and then, with every mass set to 25 u, melted the middle of the stack at 5000 K, held it at 3200 K for 4.5 ps, cooled it to 1400 K in 9 ps and then to 100 K, and relaxed it. r²SCAN at 500 eV (PAW, Γ point, dipole correction) then relaxed it for up to 12 steps, towards 0.12 eV/Å. Atoms tagged 0 stayed where the potentials put them, and those tagged 2 moved as one body. The undoped stacks' and crystalline oxides' values were calculated beforehand in the DFT code, with the same PAW files. A threshold shift is the vacuum step of a blank, which is the same stack with a layer of HfO₂, less this stack's.", "check_against_measurements": "This method missed its check: for six elements, differences between mean shifts were 0.32 V off, where 0.25 was allowed and predicting no change gives 0.44. That supports a large change's direction, and not its size. The other quantities are unchecked. No measured shift was compared for Ce. Measured with Sr alone, in other stacks: the most negative of five caps of unknown dose (Kirsch et al., Applied Physics Letters, 2008), whose shifts were 0.25 to 0.6 V in size (Sivasubramani et al., VLSI Symposium 2007).", "limits": "There is no silicon channel, gate metal or fixed charge, and the layer was put at the interface by hand. The potentials have no explicit long-range electrostatics. PET-MAD's energies favour large dipoles more than r²SCAN's do, so it probably exaggerates differences between layers. The slab's free faces can set its gap. The melt's height is fixed by an assumed volume for each oxide, which the added thickness mostly repeats.", "note": "This is one small glass. Its step scatters from glass to glass by 0.6 to 1.2 V, depending on the layer, so only the mean of many is a prediction. A state's shares are as the DFT code divides it among the atoms, and another division would give other shares.", "zero_of_the_shifts": "The blank only adds HfO₂ to HfO₂, which should shift nothing, yet its vacuum step lies 0.26 ± 0.05 V from that of the stack with no layer, for an unknown cause. So the zero of these shifts is unsure by about that much, and those from the blank were mostly more negative than the measured ones.", "threshold_shift_of_all_cells_V": {"mean": -0.709, "standard_error": 0.071, "cells": 123, "mean_from_the_stack_with_no_layer": -0.44}, "r2SCAN": {"vacuum_step_hafnia_less_silica_eV": -1.954, "slab_gap_eV": 0.931, "highest_filled_state_shares": {"O": 0.94, "Si": 0.04, "Hf": 0.0, "Ce": 0.0, "Sr": 0.02}, "lowest_empty_state_shares": {"O": 0.03, "Si": 0.0, "Hf": 0.0, "Ce": 0.96, "Sr": 0.0}, "threshold_shift_V": 0.164, "largest_force_left_eV_per_angstrom": 0.102, "dopants": {"Ce": {"effective_coordination_number": 5.04, "oxygen_bond_angstrom": 2.23, "share_of_its_oxygens_on_Si": 0.2, "share_of_its_oxygens_on_Hf": 0.8}, "Sr": {"effective_coordination_number": 5.59, "oxygen_bond_angstrom": 2.572, "share_of_its_oxygens_on_Si": 0.61, "share_of_its_oxygens_on_Hf": 0.39}}, "Si_O_Si_bridges": 43, "oxygens_on_one_Si": 11, "O_O_bonds": 0}, "structure_from_the_learned_potentials": {"cell_angstrom": [10.5, 10.5, 29.0], "elements": "O O Si O Si O Si O O O O Si O Si O O Si O O O O O O Si O O O O Si O O O Si Si Si O O Si O O Si O Si O O Si Si O O Si O Si Si O Si Si O O O O O O O O O O O Si O O Si Si Hf O O Hf O Hf Hf O O O O O O Hf O Hf O O O O O Hf Hf O Hf Hf O O Hf Hf O O Hf Hf Hf O O Hf O Hf O O O O O O Hf Hf O O O Hf O Hf O O O O O O O O O O O O Hf O O O Hf Hf Ce Ce O Sr O O O Ce Ce O Sr O O O O Sr O Sr O O", "tags": "11100011000100101010111111001111011110100100110001010000101110011011010122222211221222221121222212211121121121211122221212121121112111112112112111111111111111111111", "positions_angstrom": [[0.587, 5.002, 10.942], [3.072, 5.471, 9.907], [1.708, 6.079, 10.563], [10.055, 2.446, 8.879], [4.059, 4.326, 5.929], [10.076, 6.903, 7.72], [3.423, 7.542, 12.286], [7.99, 1.2, 12.555], [9.13, 8.247, 5.842], [6.52, 6.773, 7.684], [8.006, 0.011, 5.774], [4.814, 9.447, 10.729], [5.602, 4.932, 5.863], [1.937, 6.441, 5.621], [1.249, 7.344, 9.66], [5.473, 0.71, 6.511], [6.064, 5.704, 11.857], [7.048, 4.171, 7.916], [7.138, 6.929, 12.184], [9.766, 10.467, 7.627], [8.857, 0.365, 10.07], [5.565, 8.358, 9.765], [4.395, 0.379, 9.978], [3.207, 1.332, 9.394], [6.941, 2.83, 10.398], [8.927, 4.433, 9.923], [3.003, 5.303, 5.083], [2.064, 6.485, 7.246], [8.868, 0.191, 11.686], [2.89, 0.49, 14.847], [3.562, 2.919, 9.669], [4.679, 6.53, 12.23], [3.913, 1.186, 6.355], [8.332, 7.697, 11.354], [7.309, 4.121, 9.568], [5.543, 9.883, 12.071], [2.062, 6.665, 12.062], [9.46, 9.825, 6.137], [6.391, 5.352, 10.283], [7.665, 1.368, 7.968], [1.809, 9.397, 5.878], [8.069, 7.708, 9.743], [6.841, 5.403, 6.86], [6.835, 9.361, 7.887], [9.662, 6.978, 11.923], [10.476, 3.716, 9.863], [6.793, 7.977, 8.742], [0.389, 10.054, 5.353], [3.007, 0.001, 5.646], [2.178, 8.129, 14.954], [3.948, 2.685, 5.637], [2.883, 4.216, 8.874], [1.074, 7.456, 8.081], [0.328, 6.162, 5.316], [9.141, 1.09, 8.643], [9.542, 6.713, 6.194], [2.255, 1.577, 12.522], [3.537, 4.511, 7.41], [2.913, 8.589, 16.315], [3.038, 7.539, 18.868], [1.276, 4.035, 8.809], [3.166, 1.264, 7.801], [1.465, 8.93, 7.441], [0.174, 2.7, 11.24], [3.438, 8.64, 11.114], [2.218, 7.992, 5.116], [10.488, 0.251, 12.048], [2.52, 1.906, 14.12], [8.254, 5.712, 6.081], [1.806, 0.926, 10.09], [6.946, 0.243, 7.017], [1.044, 1.337, 11.481], [9.975, 8.858, 23.48], [2.971, 2.36, 21.911], [8.22, 4.764, 23.906], [8.224, 0.95, 22.391], [9.969, 2.363, 21.908], [4.722, 0.95, 22.394], [2.872, 9.096, 20.023], [10.154, 4.346, 17.594], [2.972, 7.608, 21.895], [1.223, 10.002, 23.912], [4.793, 9.124, 20.48], [8.226, 10.007, 23.912], [9.973, 5.081, 22.092], [6.474, 8.859, 23.484], [6.472, 10.335, 22.102], [1.225, 6.196, 22.374], [5.409, 3.698, 18.893], [5.331, 9.455, 16.356], [4.72, 10.006, 23.917], [7.2, 5.179, 17.19], [9.978, 7.609, 21.892], [2.974, 3.614, 23.493], [6.472, 3.617, 23.488], [8.221, 2.321, 23.864], [3.09, 5.569, 19.327], [9.971, 3.615, 23.49], [9.974, 10.335, 22.096], [5.276, 6.739, 15.471], [3.707, 0.314, 16.613], [6.577, 5.331, 19.116], [4.724, 2.319, 23.868], [1.713, 6.551, 14.91], [6.582, 8.714, 19.892], [1.223, 0.949, 22.39], [9.948, 7.416, 19.664], [0.993, 6.069, 20.168], [1.223, 7.56, 23.85], [9.728, 8.745, 16.148], [1.223, 4.758, 23.908], [8.98, 5.508, 16.459], [4.811, 5.873, 20.284], [3.223, 10.328, 18.543], [6.473, 5.082, 22.086], [8.226, 7.566, 23.846], [6.468, 2.361, 21.908], [2.975, 5.079, 22.094], [2.807, 1.881, 19.353], [8.224, 6.199, 22.372], [3.908, 5.562, 17.542], [4.724, 4.763, 23.908], [5.338, 1.548, 16.658], [2.973, 8.857, 23.482], [8.356, 1.043, 20.334], [6.928, 0.311, 16.722], [1.219, 2.316, 23.865], [1.388, 0.796, 20.302], [8.667, 8.989, 19.831], [3.268, 8.278, 13.722], [6.475, 7.612, 21.894], [9.684, 7.226, 17.624], [2.096, 3.76, 19.509], [0.765, 8.914, 19.828], [6.144, 7.399, 18.481], [8.228, 6.322, 20.188], [4.726, 7.565, 23.846], [4.586, 1.38, 20.244], [4.566, 7.502, 17.041], [2.973, 10.333, 22.099], [9.493, 4.518, 14.748], [7.945, 3.819, 19.623], [4.723, 6.198, 22.373], [10.014, 0.085, 19.516], [0.096, 6.128, 13.594], [6.53, 2.065, 19.532], [1.083, 2.384, 14.786], [5.019, 4.245, 15.7], [0.732, 8.886, 14.837], [6.718, 10.341, 18.618], [3.779, 2.886, 14.158], [10.159, 3.882, 19.777], [10.441, 2.171, 16.572], [6.278, 4.449, 12.826], [5.442, 1.951, 12.012], [10.1, 10.228, 17.518], [10.325, 2.038, 18.796], [8.345, 9.175, 12.006], [8.33, 1.804, 16.64], [6.275, 8.5, 14.016], [2.451, 1.89, 17.374], [8.531, 3.434, 12.485], [8.031, 9.549, 15.576], [9.145, 7.048, 15.097]]}, "structure_after_r2SCAN": {"cell_angstrom": [10.5, 10.5, 29.0], "elements": "O O Si O Si O Si O O O O Si O Si O O Si O O O O O O Si O O O O Si O O O Si Si Si O O Si O O Si O Si O O Si Si O O Si O Si Si O Si Si O O O O O O O O O O O Si O O Si Si Hf O O Hf O Hf Hf O O O O O O Hf O Hf O O O O O Hf Hf O Hf Hf O O Hf Hf O O Hf Hf Hf O O Hf O Hf O O O O O O Hf Hf O O O Hf O Hf O O O O O O O O O O O O Hf O O O Hf Hf Ce Ce O Sr O O O Ce Ce O Sr O O O O Sr O Sr O O", "tags": "11100011000100101010111111001111011110100100110001010000101110011011010122222211221222221121222212211121121121211122221212121121112111112112112111111111111111111111", "positions_angstrom": [[0.699, 5.011, 10.977], [3.151, 5.471, 9.865], [1.805, 6.086, 10.527], [10.055, 2.446, 8.879], [4.059, 4.326, 5.929], [10.076, 6.903, 7.72], [3.62, 7.574, 12.186], [8.077, 1.216, 12.595], [9.13, 8.247, 5.842], [6.52, 6.773, 7.684], [8.006, 0.011, 5.774], [4.87, 9.497, 10.666], [5.602, 4.932, 5.863], [1.937, 6.441, 5.621], [1.299, 7.344, 9.654], [5.473, 0.71, 6.511], [6.253, 5.736, 11.827], [7.048, 4.171, 7.916], [7.395, 6.893, 12.146], [9.766, 10.467, 7.627], [8.891, 0.38, 10.08], [5.582, 8.349, 9.754], [4.434, 0.413, 9.928], [3.213, 1.331, 9.377], [7.118, 2.852, 10.391], [9.03, 4.508, 9.876], [3.003, 5.303, 5.083], [2.064, 6.485, 7.246], [8.94, 0.222, 11.69], [3.196, 0.676, 14.626], [3.566, 2.912, 9.676], [4.879, 6.581, 12.105], [3.913, 1.186, 6.355], [8.496, 7.739, 11.27], [7.418, 4.146, 9.538], [5.647, 9.951, 11.969], [2.266, 6.67, 12.005], [9.46, 9.825, 6.137], [6.507, 5.36, 10.258], [7.665, 1.368, 7.968], [1.809, 9.397, 5.878], [8.114, 7.751, 9.695], [6.841, 5.403, 6.86], [6.835, 9.361, 7.887], [9.916, 7.156, 11.754], [10.527, 3.72, 9.837], [6.793, 7.977, 8.742], [0.389, 10.054, 5.353], [3.007, 0.001, 5.646], [2.503, 8.262, 14.85], [3.948, 2.685, 5.637], [2.916, 4.206, 8.864], [1.074, 7.456, 8.081], [0.328, 6.162, 5.316], [9.141, 1.09, 8.643], [9.542, 6.713, 6.194], [2.399, 1.609, 12.34], [3.537, 4.511, 7.41], [3.345, 8.743, 16.14], [3.679, 7.761, 18.649], [1.306, 4.046, 8.801], [3.166, 1.264, 7.801], [1.465, 8.93, 7.441], [0.231, 2.706, 11.208], [3.499, 8.693, 11.046], [2.218, 7.992, 5.116], [10.56, 0.281, 12.052], [2.783, 2.056, 13.873], [8.254, 5.712, 6.081], [1.794, 0.891, 10.008], [6.946, 0.243, 7.017], [1.106, 1.339, 11.416], [10.625, 9.114, 23.181], [3.622, 2.617, 21.613], [8.87, 5.021, 23.608], [8.874, 1.207, 22.093], [10.62, 2.619, 21.61], [5.372, 1.207, 22.096], [3.506, 9.334, 19.765], [10.671, 4.567, 17.355], [3.622, 7.864, 21.596], [1.873, 10.259, 23.613], [5.423, 9.399, 20.238], [8.876, 10.263, 23.614], [10.624, 5.337, 21.794], [7.124, 9.116, 23.185], [7.122, 10.591, 21.804], [1.875, 6.452, 22.076], [6.022, 3.932, 18.633], [5.786, 9.632, 16.131], [5.37, 10.262, 23.619], [7.716, 5.428, 16.984], [10.628, 7.865, 21.594], [3.624, 3.87, 23.194], [7.123, 3.873, 23.189], [8.871, 2.577, 23.565], [3.666, 5.784, 19.08], [10.622, 3.871, 23.192], [10.625, 10.591, 21.798], [5.715, 6.914, 15.231], [4.151, 0.504, 16.318], [7.164, 5.588, 18.909], [5.375, 2.575, 23.57], [1.895, 6.734, 14.844], [7.182, 8.997, 19.581], [1.873, 1.206, 22.092], [10.56, 7.679, 19.383], [1.601, 6.304, 19.862], [1.873, 7.816, 23.552], [10.134, 8.978, 15.902], [1.874, 5.015, 23.61], [9.463, 5.762, 16.274], [5.416, 6.104, 20.003], [3.837, 10.576, 18.292], [7.123, 5.338, 21.788], [8.876, 7.822, 23.547], [7.118, 2.618, 21.609], [3.625, 5.335, 21.796], [3.456, 2.117, 19.071], [8.874, 6.456, 22.074], [4.387, 5.744, 17.282], [5.375, 5.019, 23.61], [5.768, 1.74, 16.14], [3.623, 9.113, 23.184], [8.989, 1.285, 20.043], [7.356, 0.554, 16.388], [1.869, 2.572, 23.566], [2.015, 1.067, 20.015], [9.275, 9.242, 19.564], [3.559, 8.314, 13.609], [7.125, 7.868, 21.595], [10.198, 7.478, 17.364], [2.652, 3.977, 19.254], [1.391, 9.169, 19.491], [6.715, 7.639, 18.228], [8.884, 6.551, 19.902], [5.377, 7.822, 23.547], [5.239, 1.626, 19.954], [5.069, 7.704, 16.811], [3.623, 10.59, 21.8], [9.8, 4.671, 14.587], [8.576, 4.088, 19.406], [5.374, 6.454, 22.075], [10.633, 0.325, 19.234], [0.349, 6.218, 13.398], [7.191, 2.318, 19.236], [1.39, 2.617, 14.548], [5.359, 4.419, 15.336], [1.158, 9.168, 14.689], [7.265, 10.604, 18.301], [4.015, 3.057, 13.796], [10.778, 4.129, 19.532], [10.825, 2.403, 16.355], [6.446, 4.508, 12.834], [5.519, 1.997, 11.897], [10.575, 10.498, 17.229], [10.927, 2.274, 18.525], [8.421, 9.198, 11.979], [8.695, 2.101, 16.514], [6.633, 8.692, 13.822], [3.06, 2.137, 17.108], [8.658, 3.458, 12.467], [8.483, 9.826, 15.278], [9.516, 7.266, 14.859]]}, "run_times": ["melt and quench of 2 cells with the learned potential PET-MAD, 64 runs (164 atoms): 2,319 to 6,924 s each on 4 vCPUs (AMD EPYC, Intel Xeon).", "r²SCAN relaxation, 128 runs (164 atoms): 512 to 8,379 s each on 16 vCPUs (AMD EPYC, Intel Xeon).", "HSE06 single point, 4 runs (164 atoms): 915 to 1,430 s each on 16 vCPUs (Intel Xeon)."]}